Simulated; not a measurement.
{"formula": "Ba7SrTi8O24", "space_group": "I4mm", "property": "elastic stiffness", "method": {"name": "r²SCAN, from the stresses under small strains with the atoms relaxed, at 0 K", "program": "dft", "known_error": "In our tests of r²SCAN on semiconductors and insulators without moments, the bulk modulus was typically 6% from the measured one (167 crystals), and the shear modulus 4%, mostly too high (57)."}, "notes": ["The remaining notes are on the crystal's structure and ground state.", "The gap in r²SCAN is typically 20 to 30% too narrow, by our tests."], "caution": "Some of these results are doubtful; see the notes after them.", "structure": {"cell": {"a": 7.928, "c": 16.353}, "sites": [["Ba", "2a", 0, 0, 0], ["Ba", "2a", 0, 0, 0.2486], ["Ba", "2a", 0, 0, 0.4981], ["Ba", "4b", 0, 0.5, 0.2488], ["Ba", "4b", 0, 0.5, 0.499], ["Sr", "2a", 0, 0, 0.7528], ["Ti", "8c", 0.2482, 0.2482, 0.6292], ["Ti", "8c", 0.2489, 0.2489, 0.8774], ["O", "8c", 0.2455, 0.2455, 0.7406], ["O", "8c", 0.2494, 0.2494, 0.9894], ["O", "8d", 0.2466, 0, 0.8671], ["O", "8d", 0.2481, 0, 0.6189], ["O", "8d", 0.251, 0, 0.1201], ["O", "8d", 0.2511, 0, 0.3679]], "relaxed_in": "r²SCAN", "starting_structure": "an ordered model of a disordered alloy, made by putting other elements into a structure from the Materials Project or the Crystallography Open Database and relaxing it with the learned potential PET-OMat"}, "values": {"bulk_modulus_GPa": null, "shear_modulus_GPa": null, "young_modulus_GPa": null, "poisson_ratio": null, "elastically_stable": null, "elastic_constants_GPa": null, "density_g_per_cm3": 5.87}, "ground_state": {"method": "r²SCAN", "program": "dft", "energy_above_hull_meV_per_atom": 4, "magnetic_order": "none"}, "notes_on_the_results": {"notes": ["Two cells with opposite strains lie on average 0.54 meV per atom lower than they would if their stress were linear in the strain, so the stresses give no reliable elastic constants. That happens where the structure is a shallow saddle at 0 K, so that a small strain of either sign tips its atoms off their places.", "A linear fit to the stresses all the same gives, in GPa, C₁₁ = 297, C₁₂ = 110, C₁₃ = 98.2, C₃₃ = 122, C₄₄ = 84.5, C₆₆ = 123 (atoms relaxed under strains of about 1%, x along a and y in the plane of a and b). Hill's mean of those gives a bulk modulus of 133 GPa and a shear modulus of 77.7 GPa. These numbers may be far off, and don't count as results."]}, "run_times": {"this_property": ["r²SCAN relaxation in a fixed cell for the elastic constants, 5 runs (40 atoms, 36 k-points): from 23 s (3 steps) to 81 s (7 steps) on 16 vCPUs (AMD EPYC), summing to 5.4 min."]}}